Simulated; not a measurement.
{"formula": "Mg3CdTe4", "space_group": "P-4m2", "property": "point defect", "of": {"defect": "In on Cd's site"}, "method": {"name": "r²SCAN+rVV10 supercell at one k-point, searched from several starting structures in PBEsol, corrected for its size, and set against HSE06's band edges", "program": "VASP 6.6.1, with our DFT code for the band edges and the permittivity, and pydefect 0.10.1 for the correction", "known_error": "Twenty donors' levels were 0.15 eV from measured ones on average, but the seven deeper than 0.1 eV were 0.4 off and the worst 1.4; formation energies were 0.5 eV off for Schottky and Frenkel pairs, nearly all in halides, and a like calculation of neutral oxygen vacancies was 0.8 eV off."}, "notes": ["Charges from +1 to −1 were calculated, in a supercell of 48 atoms whose images lie 10.2 Å apart. There, at one mean-value k-point, away from Γ, VASP relaxed nine defect structures with PBEsol, and then, with r²SCAN+rVV10, the best at each charge that the defect held. A relaxation stops, often at its first step in the second functional, once it is predicted to gain under 4 meV more in the first or 8 meV in the second, and that gain is counted. One that runs out of steps may have up to 50 meV left. The size correction (after Kumagai and Oba) uses a static permittivity of 7.8 to 7.9 by axis.", "The remaining notes are on the crystal's structure and ground state.", "The gap in r²SCAN+rVV10 is typically 20 to 30% too narrow, by our tests.", "With spin–orbit coupling a gap in r²SCAN+rVV10 is usually too narrow, so it needn't be nearer the real one than the gap without."], "caution": "Some of these results are doubtful; see the notes after them.", "values": {"host_band_gap_eV": 2.77, "stable_charges": null, "transition_levels": [{"charges": "+1/0", "above_valence_band_eV": null, "below_conduction_band_eV": null}, {"charges": "0/-1", "above_valence_band_eV": null, "below_conduction_band_eV": null}], "formation_energy_with_fermi_level_at_valence_band_top_eV": {"+1": -1.16, "0": null, "-1": 3.16}, "formation_energy_with_fermi_level_in_mid_gap_eV": null, "growth_for_these_energies": {"favours_the_defect": "most", "chemical_potentials_from_elements_at_0_K_eV": {"In": -0.01, "Cd": -0.16}, "in_equilibrium_with": ["solid MgTe from the Materials Project", "solid InTe (structure by analogy)"]}, "unpaired_electrons": {"+1": 0, "0": 1, "-1": 0}}, "structure": {"cell": {"a": 4.571, "c": 12.894}, "sites": [["Mg", "1a", 0, 0, 0], ["Mg", "2f", 0.5, 0.5, 0.2484], ["Cd", "1d", 0, 0, 0.5], ["Te", "2g", 0, 0.5, 0.1243], ["Te", "2g", 0, 0.5, 0.6285]], "relaxed_in": "r²SCAN+rVV10", "starting_structure": "a calculated one, made by putting other elements into a structure from the Materials Project or the Crystallography Open Database and relaxing it with the learned potential PET-OMat"}, "ground_state": {"method": "r²SCAN+rVV10", "program": "our DFT code", "energy_above_hull_meV_per_atom": 2, "magnetic_order": "none"}, "notes_on_the_results": {"notes": ["Aligned by the mean electrostatic potential, HSE06's valence-band top lies 0.27 eV below r²SCAN+rVV10's, and its conduction-band bottom 0.06 eV above r²SCAN+rVV10's, whose gap is 2.44 eV with the supercell's settings. These values leave out spin–orbit coupling, which narrows the ground state's gap by 0.25 eV. Unless it is said below, a deep level stays put while those edges move, so its depth changes by that edge's shift.", "The charges' crossing (+1/−1) lies 2.16 eV above the valence-band top.", "At a charge of +1, it has 4 Te at 2.79 Å, where Cd had 4 Te at 2.82 Å. At a charge of −1, it has 4 Te at 3.04 to 3.69 Å, 2 Mg at 3.21 Å and 1 Cd at 3.34 Å, where Cd had 4 Te at 2.82 Å (of which 1 Te is now 4.42 Å away), and lies 2.0 Å off the site. At a charge of 0 the defect has the localised electron. 38% of its orbital is on one In, with 50% in all on four Te nearby. The In's 4 bonds to Te, of 2.79 Å, lengthen by 0.18 Å.", "These energies put the crystal 2 meV per atom above its competing phases of other formulas, which is within the functional's error, so it is taken as level with them, which narrows the chemical potentials' range or fixes them.", "The following capture's numbers are only for information, and aren't settled, since the energy of one of its two charges isn't. At a charge of 0 the defect can capture a hole from the valence-band top, which frees 1.79 eV. The atoms then move, by 4.8 amu^½ Å in mass-weighted distance, and give 0.48 eV to phonons, so the emission peaks at 1.31 eV. Of that relaxation, 0.09 eV is the correction for the cell's size, mostly for the ions' polarisation beyond it. The motion and its forces are only those within the cell. By the forces that set off that motion, the phonons' mean energy is 17 meV, and so the Huang–Rhys factor is 28. That makes the band 0.21 eV wide at half its height in the cold, and 0.38 eV at 300 K. The two states' parabolas cross 0.89 eV up, which is the classical barrier to capture without light. Any error in HSE06's gap passes into these energies.", "At a charge of 0 the electron is loosely trapped. In our tests such ones came out up to 1.1 eV deeper than in HSE06, so that charge's energy and levels aren't settled. That charge may be the lowest in mid-gap, so the energy there isn't settled.", "These numbers aren't settled, and are only for information. The charges that came out stable are +1, 0 and −1. With the Fermi level at the valence-band top, the formation energy came out at 0.63 eV at a charge of 0. A localised carrier's energy is from an orbital of the distorted cell without it, and moves with its band edge from r²SCAN to HSE06. Counted from the valence-band top, the runs put the level (+1/0) at 1.79 eV and the level (0/−1) at 2.53 eV. In mid-gap the formation energy came out at 0.23 eV.", "With the Fermi level less than 1.16 eV above the valence-band top its energy is below zero, so it would form until it had pushed the Fermi level back.", "At a charge of −1 it has moved so far that it is really an interstitial beside a vacancy. Only the nearest neighbours are listed, so longer bonds may be left out. HSE06 often makes so wide a gap too narrow, by a few tenths of an eV or, in the widest, by over 2 eV, so levels may lie further from one edge or both than is given, and one just inside the true gap may be missed. The edges' error also passes into the formation energies of charged states, and of those with a shallow or localised carrier."]}, "run_times": {"this_property": ["Our DFT code, r²SCAN single point, 2 runs (8 atoms): 7 s (32 k-points) and 13 s (128 k-points) on 4 vCPUs (Intel Xeon).", "Our DFT code, r²SCAN single point with band energies, 3 runs (8 atoms): from 9 s (32 k-points, bands at 3 k-points) to 15 s (147 k-points, bands at 4 k-points) on 4 vCPUs, summing to 38 s.", "Our DFT code, HSE06 single point with band energies (8 atoms, 36 k-points, bands at 2 k-points): 54 s on 16 vCPUs (AMD EPYC).", "Our DFT code, r²SCAN DFPT Γ-point phonons, permittivity and Born charges with their ground state (8 atoms, 72 k-points, further k-points of its own for the field's response): 49 s on 16 vCPUs (AMD EPYC).", "pydefect, finite-size charge corrections, 14 runs: 2 to 3 s each on 4 vCPUs (AMD EPYC), summing to 33 s.", "Its runs, timed or not, include those on the perfect crystal, and any on an element, but not those behind its hull of competing phases."]}}